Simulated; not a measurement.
{"formula": "Pd5SnSb", "space_group": "P4/mmm", "property": "optical response and colour of a metal", "method": {"name": "r²SCAN", "program": "dft", "known_error": "In our tests on 21 metals, its reflectance near 633 nm missed the measured one by 4 percentage points in the median, but by 19 to 28 in copper, TiN and AuAl₂, and in an earlier test by 38 in VN."}, "notes": ["The spectrum is that of independent particles, without local fields or spin–orbit coupling. The free electrons' damping isn't calculated, but taken as 0.1 eV. The transitions between bands are smeared by 0.1 eV, and their lifetimes, which would smooth peaks and dips, are left out.", "A reflectance is a flat surface's at normal incidence, and the colour is that of its mirror reflection in daylight. They and ε are means over polarisations. The film is free-standing and has that mean ε, and the sunlight is AM1.5G. The sphere is far smaller than the wavelength, and a value for a range is a mean over photon energy.", "The lowest plasmon is taken as the first energy at which ε₁ rises through zero with an ε₂ under 2, or under 5 if that zero is sharp."], "values": {"unscreened_plasma_energy_of_free_electrons_eV": 4.41, "least_unscreened_plasma_energy_over_polarisations_eV": 4.19, "polarisation_of_plasmon_and_onset": "along c", "lowest_plasmon_eV": null, "interband_onset_eV": null, "reflectance_percent": {"450 nm": 53, "550 nm": 64, "633 nm": 69, "650 nm": 69}, "permittivity_at_633_nm": {"ε1": -13, "ε2": 21}, "interband_ε2": {"0.5 eV": 60, "0.75 eV": 60, "1 eV": 41, "1.25 eV": 32, "1.5 eV": 31, "2 eV": 19, "3 eV": 9.4, "5 eV": 5.9}, "plasmonic_quality_−ε1/ε2_at_633_nm": 0.63, "colour_CIELAB": {"L*": 84, "a*": 1, "b*": 10, "C*": 10}, "sunlight_absorbed_by_an_opaque_piece_percent": 36, "daylight_through_a_10_nm_film_percent": 27, "width_of_hyperbolic_range_eV": 0.0, "absorption_of_a_small_sphere_in_water_um2_per_um3": {"400 to 700 nm": 20, "700 to 1350 nm": 4.2}, "mean_interband_ε2_from_800_to_2500_nm": 44}, "structure": {"cell": {"a": 4.051, "c": 7.4}, "sites": [["Pd", "1a", 0, 0, 0], ["Pd", "4i", 0, 0.5, 0.2671], ["Sn", "1c", 0.5, 0.5, 0], ["Sb", "1b", 0, 0, 0.5]], "relaxed_in": "r²SCAN", "starting_structure": "a calculated one from the Alexandria database"}, "ground_state": {"method": "r²SCAN", "program": "dft", "energy_above_hull_meV_per_atom": 10, "magnetic_order": "none"}, "notes_on_the_results": {"notes": ["The free electrons' plasma energy is 4.41 eV (4.2 across c and 4.8 along c). The plasmon is given for light polarised along c, where the crystal conducts best. That polarisation's ε₁ first rises through zero at 4.59 eV, but with an ε₂ of 5.9 that is too damped to count as a plasmon. That polarisation has no plasmon up to 24 eV.", "Up to 8 eV, the mean ε₂ of the transitions between bands has a local peak of 60 at 0.6 eV. For light polarised along c, the ε₂ of the transitions between bands is already over 1 at 0.3 eV, the lowest energy that is looked at, so no onset is given.", "The absorption of a small sphere of it in water has no strong, clear peak between 0.5 and 5 eV, but rises to 66 μm² per μm³ by 5 eV. The sphere's plasmon needs ε₁ near −3.5 and a small ε₂.", "From 4.80 eV to 5.79 eV, ε₁ is negative for one polarisation and positive for another, and that is the widest of several such stretches. But to count as hyperbolic it has to be larger in size than ε₂ in both, and no such range is 0.05 eV wide. Within that stretch it comes nearest at 5.40 eV, where ε is 0.69 + 5.8i across c and −0.71 + 6.1i along c."]}, "run_times": {"this_property": ["r²SCAN single point with independent-particle optics (7 atoms, 486 k-points, 125 bands, k·p interpolation between the k-points): 83 s on 4 vCPUs (AMD EPYC)."]}}